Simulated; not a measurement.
{"formula": "La5Zn4In", "space_group": "P4/mmm", "property": "Bader charges", "method": {"name": "r²SCAN, with Bader's analysis of the density", "program": "our DFT code", "known_error": "In our tests on over 100 crystals, our DFT code's and VASP's mean charges of an element differed by 0.01 e in the median, and by about 0.3 e at most, in perchlorates, where our DFT code's match a calculation with all the electrons."}, "notes": ["A Bader charge is not an oxidation state: in a salt it's usually smaller, and in an alloy it also counts how the atoms share the space.", "Our own script averages the atoms' charges, and gives any maximum of the density on a bond between two like atoms of a non-metal or metalloid to those atoms.", "Electrons between the atoms, as in an electride, count as an atom's unless the density has a maximum there."], "caution": "The crystal's structure or ground state is in some doubt; see the notes after the results.", "structure": {"cell": {"a": 3.766, "c": 19.271}, "sites": [["La", "1a", 0, 0, 0], ["La", "2g", 0, 0, 0.1945], ["La", "2g", 0, 0, 0.3872], ["Zn", "2h", 0.5, 0.5, 0.0976], ["Zn", "2h", 0.5, 0.5, 0.2901], ["In", "1d", 0.5, 0.5, 0.5]], "relaxed_in": "r²SCAN", "starting_structure": "a calculated one from the Alexandria database"}, "values": {"mean_charges_e": {"La": 1.12, "Zn": -1.12, "In": -1.14}, "mean_basin_volumes_Å3": {"La": 25.9, "Zn": 27.2, "In": 35.1}}, "ground_state": {"method": "r²SCAN", "program": "our DFT code", "energy_above_hull_meV_per_atom": 12, "magnetic_order": "ferromagnetic", "kind_of_order_is_decided_in_this_method": false}, "notes_on_the_results": {"notes": ["The remaining notes are on the crystal's structure and ground state.", "The magnetic order is undecided, since the lowest states are too close to rank with confidence. DFT often gives a metal weak moments that the real one lacks, so this one's may not be real."]}, "run_times": {"this_property": ["Our DFT code, r²SCAN single point with Bader charges (10 atoms, 507 k-points, spin-polarised): 28 s on 16 vCPUs (AMD EPYC)."]}}